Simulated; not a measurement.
{"formula": "Li2PaWO6", "space_group": "P-1", "property": "relaxed structure and formation energy", "method": {"name": "r²SCAN", "program": "dft", "known_error": "On compounds of Pa to Cm in our tests, with or without rVV10, it missed over 50 measured formation enthalpies by 0.07 to 0.08 eV per atom and 147 volumes by 2.2% on average. Its competing phases and elements may have used any of our builds. Put on one zero, their energies agreed within 0.13 meV per atom in nine of ten, but about one magnetic run in fifty ended in another state."}, "notes": ["A learned potential took the relaxation's first steps, and DFT finished it. No distortion of lower symmetry was looked for, except any that an order of spins or orbitals brings, so the crystal may be unstable against one.", "The values with spin–orbit coupling rest on a further run, with no atom moved and the spins started along c. All the others leave it out. With Pa to Cm we haven't tested the coupling's effect on the formation energy against measurement, and it can differ much between functionals and between programs.", "The hull is built from a list of measured and predicted phases of these elements, in the same method. Most of those were relaxed by a learned potential and then loosely by DFT, which in a few left the potential's cell as it was.", "In our tests the cohesive energies of 22 transition metals missed by 0.4 eV per atom on average, and a compound carries its elements' errors in proportion.", "In our tests the cohesive energies of Th to Cm missed by up to 1 eV per atom.", "A label such as O1 counts that element's sites, in the structure's order.", "The formation energy is relative to bcc Li, tetragonal Pa, bcc W and O₂ molecules.", "Our list of phases has no other structure of this formula, so none was compared.", "Few compounds of Pa have been made, so a missing competing phase is likelier than usual.", "Protactinium has no stable isotope, so this crystal is radioactive.", "Without a U, r²SCAN can turn an insulating oxide or halide with moments into a metal.", "The magnetic orders were compared without spin–orbit coupling, which is strong on W, and can change which is lowest.", "r²SCAN can give a metal moments that are too large, or that the real one lacks, and can choose the wrong order."], "caution": "Some of these results are doubtful; see the notes after them.", "values": {"formation_energy_eV_per_atom": -2.789, "energy_above_hull_meV_per_atom": 103, "cohesive_energy_eV_per_atom": 6.24, "band_gap_eV": 0.0, "states_at_fermi_level_per_eV_per_atom": 0.05, "unenhanced_sommerfeld_coefficient_mJ_per_K2_per_mol_of_atoms": 0.13, "density_g_per_cm3": 7.43, "volume_Å3_per_atom": 11.72, "magnetic_order": "ferromagnetic", "kind_of_order_is_decided_in_this_method": true, "net_moment_μB_per_formula_unit": 1.0, "formation_energy_with_spin_orbit_eV_per_atom": -2.796, "band_gap_with_spin_orbit_eV": 0.0, "states_at_fermi_level_with_spin_orbit_per_eV_per_atom": 0.06, "dimensions_of_bonding": 3, "is_polar": false, "nearest_neighbours_Å": {"W–O": 1.91, "Li–O": 1.96, "Pa–O": 2.16}, "neighbours": {"Li": "6 O (3 at 1.96 to 1.98 and 3 at 2.36 to 2.44 Å) [LiO₆ octahedron, uneven bonds, angles 75 to 114°]", "Pa": "6 O (4 at 2.16 and 2 at 2.26 Å) [PaO₆ octahedron, angles 83 to 97°]", "W": "6 O (2 at 1.91 and 4 at 1.99 Å) [WO₆ octahedron]", "O1": "2 Li at 1.96 and 2.36 Å, 1 W at 1.99 Å and 1 Pa at 2.16 Å", "O2": "1 W at 1.91 Å, 2 Li at 1.98 and 2.44 Å and 1 Pa at 2.26 Å", "O3": "2 Li at 1.96 and 2.38 Å, 1 W at 1.99 Å and 1 Pa at 2.16 Å"}, "shortest_distances_of_other_pairs_Å": {"Li–W": 3.03, "Li–Pa": 3.1, "Li–Li": 3.16, "Pa–W": 3.9}, "lowest_mixture_of_other_formulas": [{"formula": "Li2WO4", "space_group": "R-3", "share_of_atoms": 0.583, "formation_energy_eV_per_atom": -2.422, "structure_is_from": "the Materials Project"}, {"formula": "LiPa3O8", "space_group": "Pm-3m", "share_of_atoms": 0.4, "formation_energy_eV_per_atom": -3.697, "structure_is_from": "Alexandria"}, {"formula": "W", "share_of_atoms": 0.017}], "energy_above_that_mixture_meV_per_atom": 103}, "structure": {"cell": {"a": 5.155, "b": 5.185, "c": 5.842, "alpha": 64.39, "beta": 63.99, "gamma": 60.32}, "sites": [["Li", "2i", 0.2102, 0.197, 0.3852], ["Pa", "1a", 0, 0, 0], ["W", "1h", 0.5, 0.5, 0.5], ["O", "2i", 0.1232, 0.7597, 0.7217], ["O", "2i", 0.2616, 0.5902, 0.2812], ["O", "2i", 0.3924, 0.1297, 0.7259]], "relaxed_in": "r²SCAN", "before_relaxation": {"source": "a calculated one from the Alexandria database", "space_group": "P-1", "cell": {"a": 5.256, "b": 5.305, "c": 5.872, "alpha": 64.05, "beta": 63.65, "gamma": 60.44}, "sites": [["Li", "2i", 0.2142, 0.201, 0.3752], ["Pa", "1a", 0, 0, 0], ["W", "1h", 0.5, 0.5, 0.5], ["O", "2i", 0.121, 0.7625, 0.7268], ["O", "2i", 0.2593, 0.5961, 0.2784], ["O", "2i", 0.3871, 0.1279, 0.7302]]}}, "notes_on_the_results": {"notes": ["The states at the Fermi level are averaged over about 0.1 eV. Its bands overlap so little that this average may be what gives it most of them, so they and the Sommerfeld coefficient are only rough.", "Through its 6 O, Li shares a face with 1 Pa, edges with 3 Li and 3 W, and corners with 3 Pa. Through its 6 O, Pa shares faces with 2 Li, and corners with 6 Li and 6 W. Through its 6 O, W shares edges with 6 Li, and corners with 6 Pa.", "Any gap is under 0.05 eV, as the valence and conduction bands touch or nearly do. They are at most 0.02 eV apart.", "With spin–orbit coupling any gap is at most 0.03 eV."]}, "run_times": {"relaxation_and_ground_state": ["The learned potential PET-MAD, first guess at the structure, which DFT may not use (10 atoms): 12 s on 4 vCPUs (AMD EPYC).", "r²SCAN single point (10 atoms, 100 k-points, spin-polarised): 15 s on 4 vCPUs (Intel Xeon).", "r²SCAN single point, 21 runs: from 5 s (10 atoms, 294 k-points, light settings) to 83 s (40 atoms, 288 k-points, spin-polarised) on 16 vCPUs, summing to 6.0 min.", "r²SCAN relaxation, 6 runs (spin-polarised): from 27 s (20 atoms, 72 k-points, 6 steps) to 94 s (20 atoms, 576 k-points, 6 steps) on 16 vCPUs, summing to 4.5 min.", "r²SCAN single point with band energies, 4 runs (10 atoms, 1,152 k-points, spin-polarised): from 28 s (bands at 46 k-points) to 50 s (bands at 988 k-points) on 16 vCPUs (AMD EPYC), summing to 2.3 min.", "r²SCAN single point with density of states (10 atoms, 180 k-points, 1,440-point k-mesh for the density of states, spin-polarised): 28 s on 16 vCPUs (AMD EPYC).", "r²SCAN+SOC single point with density of states (10 atoms, 180 k-points, 1,440-point k-mesh for the density of states): 2.5 min on 16 vCPUs (AMD EPYC).", "r²SCAN+SOC single point with band energies (10 atoms, 180 k-points, bands at 21 k-points): 21 s on 16 vCPUs (AMD EPYC).", "Together these used 4.3 vCPU-hours."]}}